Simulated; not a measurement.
{"film": "amorphous In–Ga–Zn oxide (In:Ga:Zn = 5:1:6)", "defect": "a doubly ionised oxygen vacancy", "series": "Oxygen vacancies in whole cells of amorphous In–Ga–Zn oxides, from film to film", "method": "Plane-wave PAW DFT in our DFT code, at the one k-point (¼, ¼, ¼) and at the film's own fixed lattice. r²SCAN found the structures, with the middle of a smooth cutoff at 330 eV in the searches and then at 540 eV. HSE06, DD-PBE0 and HISS are single points at those structures, at 510 eV. DD-PBE0 has 1/ε∞ = 0.256 of exact exchange, by the film's calculated ε∞, and HISS is a double range-separated hybrid. An even number of electrons was relaxed without spin, and then tested for a lower magnetic state in r²SCAN, but not in the hybrids. \"HSE06, relaxed\" has each structure converged again in HSE06. The search alone was at the k-point (½, ½, ½). A site is named by the metals about its O in the perfect film. A vacancy's site is the O's place that is left over when all O are matched to those by the least movement. The vacancy was relaxed at every O, and again with each near O halfway into it. Further starts came from a learned potential, which relaxed nine hard shakes at every O, and annealed the 16 lowest sites for 16 ps at up to 900 K. The neutral vacancy was relaxed at every O and about the lowest ionised forms, with metals drawn together, but had no anneal of its own, which may raise the level. A neutral form counts only if it keeps its electrons, though one that gives them to the conduction band may lie lower. A minimum or a hop wasn't kept if its atoms that move over 0.5 Å (16 or more, for a neutral form) form a chain across the cell, and so join their own images. A glass can relax for good when it's disturbed. So at low or limiting minima the defect was undone and the film relaxed, and any gain of over 0.05 eV was added back there, and at each minimum that is nearer to that film than to the first. That test can miss a gain, so a low site may still owe some of its depth to one. It can also find a gain that a form hadn't taken, which puts that form too high. A vacancy's O was put back in its own place and in other holes, 24 of them for the lowest sites. A minimum's chain across the cell was counted from the first film. But once the search had ended, up to two refused minima of charge +2 were tested further, if they lay over 0.05 eV under the lowest and had no chain as counted from a film that had relaxed for good. Each was kept if it stayed that low after more tests for a gain, and also after allowing for its change against plain vacancies in a cell four times as large. A gain that those tests found was also added back at any kept minimum that is nearer to its film than to every earlier one. The table's energies are r²SCAN single points at 540 eV on the search's structures. An O's lowest minimum may also be one that the search for hops came upon, and the low sites were searched hardest. The cell's lowest were relaxed again at 540 eV. A linear fit of ours, of the hybrids' energies to interatomic distances, then picked any further minima of charge +2 that a hybrid might put under the lowest, and up to three of those were converged too. One was passed over if it lay in another relaxed film, or if its own or a neighbour's undoing showed a gain in r²SCAN, or by that fit one of over half its depth in a hybrid. No value is the fit's. A formation energy has the Fermi level at the same method's conduction edge, with the atoms at rest, counts O from ½O₂ and H from ½H₂, and has Kumagai and Oba's correction for a charge's images, as the mean over the cell's converged structures at that charge. The level is the Fermi level at which the lowest forms that were found at the two charges tie, wherever they lie in the cell. It's counted from that edge, so one in the gap is negative. Lengths, charges and harmonic wavenumbers are r²SCAN's. In, Ga and Zn count as bonded to O within 2.65, 2.35 and 2.5 Å, and to H within 2.45, 2.2 and 2.25. A bond to O is broken or made if it passes that by 0.15 Å on both sides.", "film's_making": "The film is modelled by 7 cubic, periodic and stoichiometric cells of 162 atoms, with no surface and no hydrogen of their own. A learned potential cooled each from a melt, at 10 K/ps from 1,900 to 700 K, at no pressure. 1 more of this film's cells was dropped for beginning to crystallise. r²SCAN relaxed the cells to zero pressure, though a cube keeps a shear stress of about 1 GPa, and aged them: it put a vacancy (neutral, and +2) or a proton at each O, or a hydride beside each metal atom, relaxed, undid that and relaxed again, and kept any form that was over 0.04 eV lower with no O–O or metal–metal bond. A wider search can still find lower ones. A sputtered or ALD film isn't made so, and its structure may differ.", "known_errors": "In six cells of different compositions, r²SCAN's search for the ionised vacancy went on with more starts at every O, about 65% more hops and a longer anneal at 1,000 K, which lowered the lowest site in two, by 0.05 and 0.15 eV (2 and 10% of the long-range barrier). None of those cells was of lowered density. A minimum that is nearer to several relaxed films than to the first takes the greatest of their gains, which may be too much. At the search's own sites every method takes r²SCAN's gain, which the lowest has in about a third of the cells. Some of a site's depth in a hybrid may be a gain of the film's that r²SCAN lacks. The remaining tests were of defects at single sites in such films. Forms in five compositions were relaxed again in cells eight times as large, in r²SCAN at the lower cutoff and with no new search. Some bare vacancies then gave their electrons to the band, and fell by 0.4 to 1.5 eV (30% of r²SCAN's gap or more), so the small cell can hold forms that a film wouldn't. They were all three neutral ones whose filled level lay within 0.3 eV of the conduction edge, three of 13 from there to 0.7, and seven of nine at +1 within 0.6, but none of 13 deeper forms. With electrons kept at the defect, 39 levels moved by 0.05 eV (root mean square; 4% of that gap), and 81 formation energies by 0.06, but 20 others, in which more than five atoms move over 0.5 Å, by 0.18 (15%). At the same structures, 16 r²SCAN levels differed in VASP by 0.04 eV, and 40 formation energies by 0.07 (root mean squares; 3 and 5% of the gap). From each method's conduction edge, 29 levels lay on average 0.57 eV higher in r²SCAN than in the RPA with G₀W₀'s edge, and 0.40 higher in HSE06 (19 and 14% of G₀W₀'s gap). DD-PBE0's and HISS's differed from the RPA's by 2 and 5% of it (root mean squares), though their gaps are 17% wider.", "lab_check": "We found no measured thermodynamic level or formation energy of this defect in an amorphous film, so those and their trends with composition are unchecked. In crystalline ZnO, each method makes the vacancy deep, with no stable +1 charge, as is observed. Its filled level's depth there was 32% (1.0 eV) less than its absorption peak's energy in HSE06, which misses our bar of 0.8 eV, and 9 to 11% less in DD-PBE0 and HISS. With no bar set, 53 neutral vacancies' filled levels in amorphous InGaZnO₄ were compared with the mean optical depths of states in two sorts of transistor, which were put down to vacancies only by comparison with DFT. On average HSE06's were 17 and 31% too shallow, DD-PBE0's 36 and 13% too deep, and HISS's within 15%. HSE06's gap of amorphous InGaZnO₄ is 21% under measured ones, and DD-PBE0's and HISS's are 8 to 9% over.", "cell": {"name": "cell 4", "atoms": "In30 Ga6 Zn36 O90", "side_Å": 12.75, "film's_density_g/cm³": 6.14, "defects_per_cm³": "5e+20"}, "table_in_r²SCAN": {"columns": "the O that was taken out and its metals; after a plain relaxation, the O whose place is vacant, the furthest move of an atom in Å and the energy; and the energy of the lowest minimum that was found with the first O's place vacant. Energies are in eV, over the table's lowest.", "rows": ["72 In2Zn2 72 0.6 0.62 0.53", "73 In3 73 1.1 0.79 0.79", "74 InZn3 74 0.6 1.12 0.99", "75 In2Zn2 75 0.9 1.14 1.07", "76 In2Zn2 76 0.3 1.73 1.58", "77 In2Zn2 77 0.9 1.08 1.08", "78 In2Zn3 78 0.7 1.11 1.11", "79 In2GaZn 79 0.6 1.26 1.00", "80 In2Zn2 80 1.5 1.35 1.35", "81 In2Zn2 81 1.1 0.44 0.37", "82 In2Zn 82 1.6 1.69 1.69", "83 InZn3 83 0.9 1.54 1.54", "84 GaZn3 79 1.8 1.08 none", "85 In2Zn2 85 0.5 0.99 0.99", "86 In2Zn 86 0.4 0.78 0.61", "87 In2GaZn 87 1.0 0.76 0.67", "88 In2GaZn 88 0.9 2.33 2.33", "89 In2Zn 89 1.0 1.30 1.16", "90 In2GaZn 90 1.1 1.32 1.31", "91 InZn3 91 0.9 1.06 0.73", "92 In2GaZn 76 1.7 2.26 none", "93 In3 93 1.2 1.22 1.21", "94 In3Zn 94 1.0 1.31 1.31", "95 In3Zn2 95 0.7 0.86 0.22", "96 In2Ga 96 0.6 1.24 1.24", "97 InZn3 123 2.0 1.44 none", "98 InGaZn 98 0.9 1.90 1.56", "99 InZn3 99 0.9 1.80 1.77", "100 In2GaZn 100 0.9 1.69 1.69", "101 In3Ga 101 1.0 0.76 0.58", "102 In3Zn 102 1.7 1.01 1.01", "103 In2Zn2 103 0.8 1.73 1.73", "104 Zn4 104 1.1 1.57 1.57", "105 InGaZn 105 1.3 1.83 1.79", "106 In4 106 0.6 0.59 0.58", "107 In2GaZn 107 0.9 1.28 1.28", "108 In2Zn2 91 2.6 0.73 2.05", "109 InZn3 102 1.8 1.62 2.29", "110 In4 110 0.9 1.02 0.95", "111 InZn3 111 0.8 0.73 0.24", "112 Ga2Zn 112 1.1 1.42 1.42", "113 InZn3 113 0.8 1.96 1.96", "114 In3Zn 114 0.3 1.36 1.35", "115 InGaZn2 115 0.4 1.65 1.44", "116 InZn2 116 1.1 0.25 0.25", "117 In2GaZn 117 1.3 1.61 1.57", "118 In2Zn2 91 2.0 0.73 0.36", "119 In2Zn2 119 0.7 1.26 1.25", "120 In2GaZn 86 2.7 0.78 1.51", "121 InZn3 81 1.5 0.77 0.47", "122 InZn2 122 1.4 1.95 1.95", "123 In2Zn2 123 1.0 0.77 0.77", "124 In2GaZn 124 0.4 1.27 1.20", "125 InGaZn 125 1.3 1.77 1.75", "126 In2Zn2 126 0.8 0.62 0.38", "127 InGaZn 127 1.0 2.45 1.73", "128 In2Zn2 128 1.0 1.27 1.15", "129 InZn3 129 0.6 0.93 0.22", "130 InZn3 130 0.9 0.40 0.40", "131 InZn2 131 1.4 1.58 1.50", "132 InZn3 132 1.4 0.60 0.23", "133 In3Zn 133 0.6 0.50 0.50", "134 In2Zn2 134 0.7 1.42 1.32", "135 In2Ga 135 0.8 2.44 2.39", "136 In2Zn 136 1.3 1.18 1.18", "137 In3 137 0.4 1.93 1.93", "138 In2Zn2 116 2.2 0.25 none", "139 In3Zn 116 3.5 0.25 none", "140 In2Zn2 140 0.7 1.33 0.93", "141 In2Ga 141 0.5 1.53 0.73", "142 Zn4 142 0.8 1.22 1.03", "143 InZn3 143 0.7 1.78 1.77", "144 InGaZn 144 0.6 1.60 1.58", "145 In2Zn2 145 0.7 1.14 0.69", "146 InZn3 72 1.8 1.19 none", "147 In2Zn2 147 0.6 1.01 0.94", "148 In2Zn2 148 0.9 1.20 1.20", "149 InZn3 149 0.7 1.11 0.51", "150 In2Zn2 150 0.8 0.52 0.00", "151 In2Ga 151 0.9 2.02 2.02", "152 In2Zn 152 0.6 0.91 0.14", "153 In2Zn 153 0.5 0.54 0.46", "154 In3Ga 154 0.9 1.12 1.10", "155 In2Zn2 155 0.6 1.37 1.03", "156 InZn3 156 0.7 1.34 1.34", "157 In3Zn 157 0.3 0.90 0.90", "158 In2Zn 158 0.9 1.11 0.97", "159 In3Zn 159 0.6 1.20 1.12", "160 InZn3 160 0.6 0.28 0.15", "161 InZn3 161 1.2 0.35 0.35"], "after_a_plain_relaxation": {"mean_eV": 1.2, "standard_deviation_eV": 0.51, "mean_by_metals_eV": {"In3Zn": "0.93 at 7 sites", "In2Zn2": "1.03 at 22 sites", "In2Zn": "1.07 at 7 sites", "InZn3": "1.11 at 18 sites", "InZn2": "1.26 at 3 sites", "In3": "1.31 at 3 sites", "In2GaZn": "1.46 at 10 sites", "In2Ga": "1.81 at 4 sites", "InGaZn": "1.91 at 5 sites"}}}, "cell's_gap_eV": {"r²SCAN": 1.13, "HSE06": 2.22, "DD-PBE0": 2.97, "HISS": 3.11, "HSE06, relaxed": 2.28}, "lowest_at_charge_+2": [{"site": "O 150 (In2Zn2)", "its_metals_in_the_perfect_film_(and_how_many_O_each_has)": "Zn at 1.99 Å (4 O), Zn at 2.10 Å (5 O), In at 2.10 Å (5 O), In at 2.19 Å (5 O)", "film's_change": {"furthest_move": "Zn by 1.47 Å", "move_over_0.5_Å": "6 Zn, 3 In and 3 O", "bonds_broken": "6 In–O and 5 Zn–O", "bonds_made": "4 In–O and 5 Zn–O"}, "atoms_within_3.5_Å_xyz": "In -0.22 1.75 -0.67; O -0.06 0.42 -2.29; Zn 2.28 0.45 0.50; O 1.18 1.98 0.78; In 0.61 -1.63 -1.72; O 2.36 -0.94 -0.85; O -2.23 1.36 -0.69; O -0.45 -2.79 -0.35; O -1.07 1.56 2.37; Zn -0.54 -0.15 3.10; O 2.30 -0.81 2.03; Zn -2.28 0.56 -2.50", "formation_energy_eV": {"r²SCAN": 1.91, "HSE06": 2.14, "DD-PBE0": 2.82, "HISS": 3.24, "HSE06, relaxed": 2.17}, "notes": ["Here or in a minimum beside it the film itself has relaxed for good, for which 0.10 eV, from the search, was added to every method's energy."]}, {"site": "O 150 (In2Zn2)", "its_metals_in_the_perfect_film_(and_how_many_O_each_has)": "Zn at 1.99 Å (4 O), Zn at 2.10 Å (5 O), In at 2.10 Å (5 O), In at 2.19 Å (5 O)", "film's_change": {"furthest_move": "In by 1.48 Å", "move_over_0.5_Å": "3 In, 6 Zn and 4 O", "bonds_broken": "4 In–O and 5 Zn–O", "bonds_made": "5 In–O and 5 Zn–O"}, "atoms_within_3.5_Å_xyz": "In 0.03 2.02 -1.12; Zn 2.23 0.51 0.49; O 1.13 2.03 0.62; In 0.60 -1.59 -1.72; O -0.12 0.37 -2.40; O 2.35 -0.90 -0.85; O -2.11 1.69 -0.81; O -0.44 -2.77 -0.34; O -1.03 1.59 2.43; Zn -0.50 -0.12 3.08; O 2.30 -0.76 2.02; Zn -2.28 0.60 -2.45", "formation_energy_eV": {"r²SCAN": 1.99, "HSE06": 2.31, "DD-PBE0": 3.0, "HISS": 3.52, "HSE06, relaxed": 2.17}, "notes": ["Converging it again in HSE06 moved an atom by 0.6 Å, to the same structure as another site, so the two count once in relaxed HSE06.", "Here or in a minimum beside it the film itself has relaxed for good, for which 0.10 eV, from the search, was added to every method's energy."]}, {"site": "O 150 (In2Zn2)", "its_metals_in_the_perfect_film_(and_how_many_O_each_has)": "Zn at 1.99 Å (4 O), Zn at 2.10 Å (5 O), In at 2.10 Å (5 O), In at 2.19 Å (5 O)", "film's_change": {"furthest_move": "Zn by 1.49 Å", "move_over_0.5_Å": "3 Zn, 2 In and 3 O", "bonds_broken": "5 In–O and 3 Zn–O", "bonds_made": "4 In–O and 3 Zn–O"}, "atoms_within_3.5_Å_xyz": "In -0.21 1.77 -0.67; O -0.04 0.43 -2.28; In 0.64 -1.60 -1.72; Zn 2.32 0.57 0.51; O 1.19 2.06 0.77; O -2.20 1.31 -0.68; O 2.37 -0.83 -0.88; O -0.42 -2.79 -0.37; O -1.03 1.56 2.40; Zn -0.49 -0.15 3.12; O 2.33 -0.74 2.00; Zn -2.26 0.55 -2.50", "formation_energy_eV": {"r²SCAN": 2.03, "HSE06": 2.19, "DD-PBE0": 2.87, "HISS": 3.18, "HSE06, relaxed": 2.22}, "notes": ["Here or in a minimum beside it the film itself has relaxed for good, for which 0.10 eV, from the search, was added to every method's energy."]}], "lowest_at_charge_0,_from_210_starts": [{"site": "O 150 (In2Zn2)", "trapped_electrons": {"of_the_highest_filled_level": "In with 4 O has 23% (and gains 0.80 e), In with 4 O has 8% (and gains 0.25 e)", "closest_of_those_metals": "In–In at 3.19 Å, against 3.96 in the perfect film"}, "film's_change": {"furthest_move": "Zn by 1.44 Å", "move_over_0.5_Å": "5 Zn, 3 In and 2 O", "bonds_broken": "4 In–O and 5 Zn–O", "bonds_made": "2 In–O and 5 Zn–O"}, "atoms_within_3.5_Å_xyz": "In -0.35 1.47 -0.18; In 0.35 -1.27 -1.64; Zn 2.07 0.44 0.34; O 2.35 -1.01 -0.97; O -1.07 1.54 2.07; O -0.41 -2.81 -0.35; O 1.54 2.18 1.11; O -2.39 1.56 -0.82; Zn -0.56 -0.14 3.07; O 2.33 -0.78 1.94; O -0.51 0.04 -3.18; Zn -2.30 0.62 -2.56", "formation_energy_eV": {"r²SCAN": 2.94, "HSE06": 2.76, "DD-PBE0": 2.79, "HISS": 3.27, "HSE06, relaxed": 2.75}, "notes": ["Here, in r²SCAN, the highest filled level lies over the conduction edge or within 0.3 eV of it, so in a larger cell the band may take its electrons.", "Here or in a minimum beside it the film itself has relaxed for good, for which 0.10 eV, from the search, was added to every method's energy."]}, {"site": "O 122 (InZn2)", "trapped_electrons": {"of_the_highest_filled_level": "In with 3 O has 10% (and gains 0.56 e), Zn with 3 O has 9% (and gains 0.34 e), Zn with 3 O has 9% (and gains 0.33 e)", "closest_of_those_metals": "Zn–Zn at 2.61 Å, against 3.04 in the perfect film"}, "film's_change": {"furthest_move": "In by 0.40 Å"}, "atoms_within_3.5_Å_xyz": "In -1.30 0.49 -0.84; Zn -0.13 -1.15 1.18; Zn 1.37 -0.44 -0.83; O -1.51 2.44 0.04; O 3.02 0.47 -0.14; O 1.50 0.26 -2.67; O -1.99 -1.42 1.90; O 1.30 -1.21 2.54; O -0.10 -3.05 0.61; O 2.31 -2.24 -0.77; O -1.45 -1.81 -2.39; Zn 2.53 2.03 0.95; O -1.39 1.37 -2.77; O -3.31 -0.10 -0.81; O 0.97 2.34 2.29", "formation_energy_eV": {"r²SCAN": 3.06, "HSE06": 2.9, "DD-PBE0": 2.92, "HISS": 3.34, "HSE06, relaxed": 2.89}}], "level_(+2/0)_from_the_conduction_edge_eV": {"r²SCAN": 0.52, "HSE06": 0.31, "DD-PBE0": -0.01, "HISS": 0.04, "HSE06, relaxed": 0.29}, "methods_agree_on_its_sign": false, "notes": ["The defect was undone at 51 minima of charge +2, and gains of up to 0.10 eV were added back at 24 of all 458."], "run_times": ["rough r²SCAN relaxations of a search, in our DFT code, 64 runs (161 atoms): 56 to 967 s each on 8 vCPUs (AMD EPYC, Intel Xeon).", "relaxations with a learned potential, and not DFT, 2 runs (161 atoms): 68 to 73 s each on one shared H100.", "rough r²SCAN relaxations of a search, in our DFT code, 52 runs (161 to 162 atoms): 12 to 57 s each on one H200.", "anneals by molecular dynamics, and relaxations with a learned potential, and not DFT, 2 runs (161 atoms): 313 to 314 s each on one shared H100.", "r²SCAN single points at the search's sites, with the search for lower states, in our DFT code, 6 runs (161 atoms): 72 to 94 s each on one H200.", "r²SCAN relaxation and single point, in our DFT code, 9 runs (161 to 162 atoms): 12 to 22 s each on one H200.", "single points in HSE06, DD-PBE0, HISS, with the search for lower states, in our DFT code, 19 runs (161 to 162 atoms): 35 to 86 s each on one H200.", "HSE06 relaxation and single point, in our DFT code, 9 runs (161 to 162 atoms): 19 to 38 s each on one H200.", "single points in r²SCAN, HSE06, DD-PBE0, HISS, with the search for lower states, in our DFT code (162 atoms): 144 s on one H200.", "single points in HSE06, with the search for lower states, in our DFT code (162 atoms): 42 s on one H200.", "the whole cell's rough r²SCAN force constants, by finite differences, in our DFT code, 16 runs (161 atoms): 109 to 167 s each on one H200.", "r²SCAN saddle search and single point, in our DFT code, 10 runs (161 atoms): 13 to 21 s each on one H200.", "HSE06 saddle search and single point, in our DFT code, 10 runs (161 atoms): 25 to 105 s each on one H200.", "the molecule O₂ in each method, in our DFT code (2 atoms): 66 s on one H200."]}